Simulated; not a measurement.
{"material": "amorphous SiO₂/largely crystalline HfO₂ with an oxide layer of 75% Al and 25% Y", "family": "dipole layers between amorphous silica and largely crystalline hafnia", "design": {"dopant": "Al", "codopant": "Y", "share": 25}, "added_cations_1e14_per_cm2": {"Al": 5.44, "Y": 1.81}, "method": "Learned potentials made this structure. NEP89 quenched the two films, and PET-MAD relaxed them, and then, with every mass set to 25 u, melted the middle of the stack at 5000 K, held it at 3200 K for 4.5 ps, cooled it to 1400 K in 9 ps and then to 100 K, and relaxed it. r²SCAN at 500 eV (PAW, Γ point, dipole correction) then relaxed it for up to 12 steps, towards 0.12 eV/Å. Atoms tagged 0 stayed where the potentials put them, and those tagged 2 moved as one body. The undoped stacks' and crystalline oxides' values were calculated beforehand in the DFT code, with the same PAW files. A threshold shift is the vacuum step of a blank, which is the same stack with a layer of HfO₂, less this stack's.", "check_against_measurements": "This method missed its check: for six elements, differences between mean shifts were 0.32 V off, where 0.25 was allowed and predicting no change gives 0.44. That supports a large change's direction, and not its size. The other quantities are unchecked. Measured with Al alone, in other stacks: +40 mV for each 10¹⁴/cm² (Suarez-Segovia et al., IEEE Electron Device Letters), and +0.12 V for 0.56 nm of its oxide (Zheng et al., IEEE Transactions on Electron Devices, 2022). Measured with Y alone, in other stacks: −0.14 V for 0.1 nm of its oxide, and −0.22 V for 0.7 nm (Zheng et al., IEEE Transactions on Electron Devices, 2022).", "limits": "There is no silicon channel, gate metal or fixed charge, and the layer was put at the interface by hand. The potentials have no explicit long-range electrostatics. PET-MAD's energies favour large dipoles more than r²SCAN's do, so it probably exaggerates differences between layers. The slab's free faces can set its gap. The melt's height is fixed by an assumed volume for each oxide, which the added thickness mostly repeats.", "note": "This is one small glass. Its step scatters from glass to glass by 0.6 to 1.2 V, depending on the layer, so only the mean of many is a prediction. A state's shares are as the DFT code divides it among the atoms, and another division would give other shares.", "zero_of_the_shifts": "The blank only adds HfO₂ to HfO₂, which should shift nothing, yet its vacuum step lies 0.26 ± 0.05 V from that of the stack with no layer, for an unknown cause. So the zero of these shifts is unsure by about that much, and those from the blank were mostly more negative than the measured ones. This layer's mean shift is negative from the blank and positive from the stack with no layer, so the calculation doesn't show which way it moves a threshold.", "threshold_shift_of_all_cells_V": {"mean": -0.074, "standard_error": 0.081, "cells": 128, "mean_from_the_stack_with_no_layer": 0.19}, "r2SCAN": {"vacuum_step_hafnia_less_silica_eV": -1.938, "slab_gap_eV": 3.401, "highest_filled_state_shares": {"O": 0.95, "Si": 0.03, "Hf": 0.0, "Al": 0.03, "Y": 0.0}, "lowest_empty_state_shares": {"O": 0.39, "Si": 0.0, "Hf": 0.6, "Al": 0.0, "Y": 0.0}, "threshold_shift_V": 0.931, "largest_force_left_eV_per_angstrom": 0.11, "dopants": {"Al": {"effective_coordination_number": 3.95, "oxygen_bond_angstrom": 1.772, "share_of_its_oxygens_on_Si": 0.64, "share_of_its_oxygens_on_Hf": 0.32}, "Y": {"effective_coordination_number": 4.97, "oxygen_bond_angstrom": 2.265, "share_of_its_oxygens_on_Si": 0.5, "share_of_its_oxygens_on_Hf": 0.58}}, "Si_O_Si_bridges": 40, "oxygens_on_one_Si": 16, "O_O_bonds": 0}, "structure_from_the_learned_potentials": {"cell_angstrom": [10.5, 10.5, 29.0], "elements": "O Si O Si O O O O O O Si O Si O O O O Si O Si O O O Si O O Si O O O O Si Si Si O O Si O Si O O O O O O O Si Si Si O Si O Si Si O Si O O O O Si O Si Si O O O O O O Si O O Hf O O Hf Hf Hf Hf O Hf O O Hf O Hf Hf Hf Hf O Hf O O O Hf O O Hf Hf O O O O O O O O O O O Hf Hf O O O O O Hf O Hf Hf O Hf Hf O O O Hf O O O O O O O Hf O O O O O O O Al O Al O Al Al Al O O O Y O Y Al O O O O O O", "tags": "01110011101001001010010001100110000011100011000111010000011110111111101121121222211212222111122112211222212212121121222121121112222112111112121111111111111111111111", "positions_angstrom": [[3.092, 1.121, 7.821], [0.739, 9.33, 10.596], [5.282, 6.359, 9.989], [5.94, 7.642, 10.769], [2.183, 6.984, 6.03], [3.866, 6.94, 8.07], [2.112, 1.951, 10.035], [10.132, 8.362, 9.895], [5.527, 10.009, 13.693], [9.058, 6.115, 8.739], [4.348, 9.804, 12.468], [5.565, 9.463, 7.662], [1.804, 0.98, 8.786], [0.198, 5.987, 10.72], [3.583, 2.873, 6.007], [0.832, 9.074, 6.668], [9.949, 3.443, 10.176], [8.568, 6.41, 7.228], [1.75, 9.99, 9.528], [7.041, 9.083, 8.224], [3.903, 4.361, 8.304], [1.556, 8.597, 11.791], [1.005, 6.893, 8.341], [4.42, 4.039, 6.789], [9.868, 6.897, 6.339], [6.855, 7.18, 12.01], [8.926, 0.565, 11.685], [9.535, 0.22, 5.66], [8.294, 2.97, 8.289], [1.814, 1.5, 12.645], [4.779, 8.599, 11.499], [8.001, 0.454, 6.193], [0.483, 0.132, 6.395], [3.167, 1.306, 6.216], [6.786, 10.088, 5.455], [8.024, 4.979, 6.606], [2.837, 4.599, 11.766], [2.183, 6.775, 18.121], [8.55, 9.873, 16.375], [7.524, 7.674, 7.47], [7.779, 2.079, 6.014], [0.487, 0.898, 7.841], [6.811, 8.654, 9.773], [3.183, 9.44, 13.605], [7.997, 10.326, 7.722], [5.934, 3.531, 6.996], [3.774, 6.914, 6.426], [8.44, 2.824, 9.934], [2.863, 1.812, 11.509], [3.997, 0.607, 11.602], [7.532, 3.424, 6.938], [8.457, 3.728, 14.492], [3.947, 5.738, 9.177], [5.308, 9.598, 6.065], [4.627, 8.132, 5.714], [0.841, 7.464, 6.817], [4.285, 0.281, 5.648], [8.378, 1.215, 10.307], [7.896, 10.112, 12.542], [10.332, 10.432, 11.306], [10.433, 4.508, 11.272], [4.343, 5.45, 5.962], [10.324, 6.831, 9.44], [9.478, 4.897, 14.151], [7.559, 3.473, 11.105], [1.465, 7.478, 14.227], [3.122, 5.425, 13.101], [2.93, 5.477, 10.394], [0.517, 9.925, 13.917], [1.712, 0.873, 5.583], [1.584, 8.849, 13.415], [1.312, 4.062, 11.915], [3.715, 3.13, 21.539], [8.965, 6.706, 19.403], [7.895, 6.158, 17.656], [8.915, 8.376, 23.493], [4.01, 3.316, 16.067], [10.212, 3.125, 23.121], [2.301, 8.378, 22.02], [4.964, 3.126, 23.123], [6.436, 10.126, 21.731], [6.393, 4.786, 18.095], [0.492, 4.962, 14.685], [8.964, 6.625, 21.535], [9.12, 10.066, 19.452], [8.915, 1.378, 23.493], [10.212, 6.625, 23.121], [10.213, 10.125, 23.122], [7.549, 1.376, 22.017], [4.276, 9.789, 15.651], [1.926, 10.165, 18.212], [3.763, 3.073, 19.43], [5.544, 4.775, 16.141], [8.964, 10.124, 21.536], [3.666, 8.378, 23.496], [1.091, 4.994, 18.035], [7.831, 10.317, 17.804], [3.666, 4.882, 23.497], [2.3, 4.879, 22.022], [3.576, 10.298, 19.342], [4.994, 6.609, 17.857], [0.856, 4.876, 23.543], [3.666, 1.379, 23.496], [8.915, 4.877, 23.494], [1.187, 6.628, 21.732], [3.685, 3.215, 11.683], [8.966, 3.126, 21.535], [6.109, 8.375, 23.541], [2.496, 1.504, 19.884], [6.437, 3.125, 21.732], [7.544, 3.029, 18.035], [4.963, 10.125, 23.122], [9.128, 3.152, 19.321], [4.902, 10.271, 17.653], [6.108, 1.375, 23.544], [5.011, 4.74, 19.572], [1.186, 3.126, 21.734], [1.187, 10.128, 21.733], [7.55, 4.876, 22.018], [4.012, 1.397, 15.578], [2.299, 1.377, 22.022], [3.723, 6.497, 19.395], [3.167, 8.396, 19.891], [7.549, 8.376, 22.018], [6.384, 1.278, 18.335], [2.744, 8.803, 16.226], [7.684, 1.271, 19.913], [3.715, 10.127, 21.538], [4.963, 6.625, 23.121], [6.436, 6.625, 21.731], [3.715, 6.629, 21.537], [10.292, 5.116, 19.534], [8.255, 8.336, 15.983], [0.857, 8.376, 23.545], [5.077, 2.868, 17.732], [4.999, 1.353, 19.74], [1.174, 8.462, 17.442], [7.844, 8.361, 19.921], [2.46, 4.804, 19.775], [0.857, 1.375, 23.545], [8.696, 6.299, 14.612], [6.108, 4.875, 23.543], [7.75, 0.193, 15.253], [3.12, 5.427, 15.748], [0.49, 1.202, 13.708], [10.349, 3.44, 17.71], [7.942, 3.137, 12.858], [10.092, 1.313, 19.179], [1.998, 5.833, 14.378], [6.977, 0.625, 13.725], [4.646, 6.376, 16.111], [10.419, 6.621, 17.122], [2.582, 3.359, 17.569], [5.268, 7.825, 15.272], [7.131, 8.031, 13.866], [9.355, 1.738, 12.794], [0.904, 1.517, 17.263], [8.87, 6.731, 16.298], [9.378, 4.722, 12.501], [0.703, 1.858, 15.278], [6.575, 2.196, 13.356], [10.297, 8.395, 19.136], [10.128, 9.933, 16.827], [7.747, 4.922, 19.857]]}, "structure_after_r2SCAN": {"cell_angstrom": [10.5, 10.5, 29.0], "elements": "O Si O Si O O O O O O Si O Si O O O O Si O Si O O O Si O O Si O O O O Si Si Si O O Si O Si O O O O O O O Si Si Si O Si O Si Si O Si O O O O Si O Si Si O O O O O O Si O O Hf O O Hf Hf Hf Hf O Hf O O Hf O Hf Hf Hf Hf O Hf O O O Hf O O Hf Hf O O O O O O O O O O O Hf Hf O O O O O Hf O Hf Hf O Hf Hf O O O Hf O O O O O O O Hf O O O O O O O Al O Al O Al Al Al O O O Y O Y Al O O O O O O", "tags": "01110011101001001010010001100110000011100011000111010000011110111111101121121222211212222111122112211222212212121121222121121112222112111112121111111111111111111111", "positions_angstrom": [[3.092, 1.121, 7.821], [0.677, 9.366, 10.513], [5.299, 6.325, 9.962], [5.936, 7.626, 10.71], [2.183, 6.984, 6.03], [3.866, 6.94, 8.07], [2.048, 2.011, 9.988], [10.077, 8.4, 9.812], [5.45, 10.166, 13.478], [9.058, 6.115, 8.739], [4.295, 9.854, 12.284], [5.565, 9.463, 7.662], [1.804, 0.98, 8.786], [0.185, 6.042, 10.728], [3.583, 2.873, 6.007], [0.832, 9.074, 6.668], [9.96, 3.47, 10.152], [8.568, 6.41, 7.228], [1.77, 9.994, 9.512], [7.041, 9.083, 8.224], [3.903, 4.361, 8.304], [1.44, 8.614, 11.72], [1.005, 6.893, 8.341], [4.42, 4.039, 6.789], [9.868, 6.897, 6.339], [6.855, 7.163, 11.94], [8.91, 0.647, 11.628], [9.535, 0.22, 5.66], [8.294, 2.97, 8.289], [1.863, 1.526, 12.581], [4.757, 8.588, 11.414], [8.001, 0.454, 6.193], [0.483, 0.132, 6.395], [3.167, 1.306, 6.216], [6.786, 10.088, 5.455], [8.024, 4.979, 6.606], [2.829, 4.626, 11.735], [2.05, 7.062, 17.864], [8.39, 10.109, 16.174], [7.524, 7.674, 7.47], [7.779, 2.079, 6.014], [0.487, 0.898, 7.841], [6.819, 8.658, 9.769], [3.124, 9.532, 13.415], [7.997, 10.326, 7.722], [5.934, 3.531, 6.996], [3.774, 6.914, 6.426], [8.428, 2.902, 9.909], [2.861, 1.858, 11.41], [3.968, 0.631, 11.378], [7.532, 3.424, 6.938], [8.392, 3.834, 14.448], [3.947, 5.738, 9.177], [5.308, 9.598, 6.065], [4.627, 8.132, 5.714], [0.841, 7.464, 6.817], [4.285, 0.281, 5.648], [8.287, 1.308, 10.3], [7.864, 10.199, 12.469], [10.296, 10.518, 11.176], [10.435, 4.545, 11.237], [4.343, 5.45, 5.962], [10.312, 6.853, 9.422], [9.411, 5.001, 14.106], [7.564, 3.648, 11.021], [1.404, 7.595, 14.147], [3.102, 5.419, 13.097], [2.913, 5.531, 10.388], [0.472, 10.038, 13.82], [1.712, 0.873, 5.583], [1.528, 8.953, 13.315], [1.306, 4.092, 11.896], [3.56, 3.401, 21.257], [8.844, 6.978, 19.13], [7.75, 6.416, 17.403], [8.76, 8.647, 23.211], [3.906, 3.552, 15.817], [10.057, 3.396, 22.839], [2.146, 8.649, 21.738], [4.809, 3.397, 22.841], [6.281, 10.397, 21.449], [6.263, 5.033, 17.85], [0.418, 5.1, 14.672], [8.809, 6.896, 21.254], [8.989, 10.32, 19.186], [8.76, 1.649, 23.211], [10.057, 6.896, 22.839], [10.058, 10.396, 22.84], [7.394, 1.647, 21.736], [4.202, 10.03, 15.437], [1.742, 10.386, 18.044], [3.625, 3.336, 19.15], [5.443, 5.022, 15.867], [8.809, 10.396, 21.254], [3.511, 8.65, 23.215], [0.968, 5.254, 17.767], [7.646, 10.509, 17.592], [3.511, 5.153, 23.215], [2.145, 5.15, 21.74], [3.44, 10.558, 19.081], [4.896, 6.861, 17.618], [0.701, 5.147, 23.262], [3.511, 1.65, 23.214], [8.76, 5.148, 23.212], [1.032, 6.899, 21.45], [3.688, 3.256, 11.599], [8.811, 3.397, 21.253], [5.954, 8.646, 23.259], [2.347, 1.78, 19.596], [6.282, 3.396, 21.45], [7.417, 3.282, 17.773], [4.808, 10.396, 22.84], [8.989, 3.432, 19.056], [4.766, 10.514, 17.423], [5.953, 1.646, 23.262], [4.868, 4.993, 19.314], [1.031, 3.397, 21.452], [1.032, 10.399, 21.451], [7.395, 5.147, 21.736], [4.026, 1.638, 15.318], [2.144, 1.648, 21.74], [3.594, 6.765, 19.122], [3.073, 8.658, 19.619], [7.394, 8.647, 21.736], [6.245, 1.535, 18.074], [2.599, 9.178, 16.002], [7.522, 1.53, 19.646], [3.56, 10.398, 21.256], [4.808, 6.896, 22.84], [6.281, 6.896, 21.449], [3.56, 6.9, 21.255], [10.157, 5.384, 19.271], [8.172, 8.574, 15.719], [0.702, 8.647, 23.263], [4.961, 3.135, 17.474], [4.858, 1.625, 19.473], [1.036, 8.723, 17.181], [7.697, 8.62, 19.648], [2.316, 5.073, 19.49], [0.702, 1.646, 23.263], [8.626, 6.434, 14.432], [5.953, 5.146, 23.261], [7.552, 0.454, 15.109], [2.998, 5.662, 15.668], [0.49, 1.312, 13.597], [10.23, 3.697, 17.473], [7.945, 3.288, 12.767], [9.931, 1.585, 18.966], [1.911, 5.954, 14.277], [6.866, 0.787, 13.533], [4.547, 6.603, 15.891], [10.264, 6.89, 16.937], [2.462, 3.577, 17.314], [5.154, 8.059, 15.079], [7.031, 8.214, 13.682], [9.358, 1.819, 12.722], [0.807, 1.775, 17.118], [8.748, 6.969, 16.077], [9.38, 4.728, 12.468], [0.739, 2.047, 15.112], [6.541, 2.359, 13.14], [10.164, 8.653, 18.912], [9.954, 10.213, 16.648], [7.596, 5.188, 19.59]]}, "run_times": ["melt and quench of 2 cells with the learned potential PET-MAD, 64 runs (164 atoms): 2,008 to 5,995 s each on 4 vCPUs (AMD EPYC, Intel Xeon).", "r²SCAN relaxation, 128 runs (164 atoms): 88 to 833 s each on 16 vCPUs (AMD EPYC, Intel Xeon).", "HSE06 single point, 4 runs (164 atoms): 411 to 614 s each on 16 vCPUs (AMD EPYC)."]}